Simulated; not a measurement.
{"formula": "LaRhAl6", "space_group": "P4/mmm", "property": "surface energy and work function", "of": {"face": "(0 0 1)", "terminations": ["La, with Al at 1.25 Å beneath it as cut", "Al, with 2 Al at 1.59 Å beneath it as cut"]}, "method": {"name": "r²SCAN on a slab", "program": "dft", "known_error": "In our r²SCAN tests, work functions were 0.2 eV too low on average and up to 0.7 (37 faces of 16 crystals), and five elements' mean surface energies within 21% of measurement; compounds' are untested."}, "notes": ["The surface stress is rough: in our test on one face of a metal, it went from 0.8 to 1.9 N/m with the mesh and the thickness.", "The cut breaks 43.6 La–Al (3.28 to 3.56 Å) and 5.5 Al–Al (2.51 Å) bonds per nm², for the two new faces together.", "The slab's two sides differ, so its energy and stress are their means, and any pair of numbers is in the order of the terminations.", "The slab is bare and stoichiometric. A learned potential (PET-OMat) chose its cut and starting positions, from which r²SCAN relaxed it, with its middle held. A reconstruction may have been missed, and no other thickness was tried."], "structure": {"cell": {"a": 4.282, "c": 8.408}, "sites": [["La", "1a", 0, 0, 0], ["Rh", "1b", 0, 0, 0.5], ["Al", "2h", 0.5, 0.5, 0.1492], ["Al", "4i", 0, 0.5, 0.3387]], "relaxed_in": "r²SCAN", "starting_structure": "a calculated one from the Open Quantum Materials Database", "slab": {"atoms": 16, "thickness_A": 16.8, "surface_cell": {"a": 4.28, "b": 4.28, "gamma": 90.0}}}, "values": {"mean_surface_energy_J_per_m2": 1.42, "work_function_eV": [2.58, 4.2], "mean_tensile_surface_stress_averaged_over_directions_N_per_m": 0.9, "outer_atoms_move_out_from_slab_middle_A": [{"La": -0.48}, {"Al": 0.06}]}, "ground_state": {"method": "r²SCAN", "program": "dft", "energy_above_hull_meV_per_atom": 17, "magnetic_order": "none"}, "notes_on_the_results": {"notes": ["Another cut of this face gives 1.36 J/m²."]}, "run_times": {"this_property": ["The learned potential PET-OMat, first guess at the structure, which DFT may not use (8 atoms): 6 s on 4 vCPUs (AMD EPYC).", "The learned potential PET-OMat, screening and relaxations of candidate slabs, 3 runs (at most 112 atoms): from 30 s (1 face) to 4.8 min (12 faces) on 16 vCPUs (AMD EPYC), summing to 5.8 min.", "r²SCAN relaxation in a fixed cell, 4 runs (cell with vacuum): from 14 s (16 atoms, 81 k-points, 4 steps) to 41 s (32 atoms, 45 k-points, 5 steps) on 16 vCPUs (Intel Xeon), summing to 2.0 min.", "r²SCAN single point, 5 runs: from 15 s (16 atoms, 728 k-points) to 33 s (32 atoms, 65 k-points, cell with vacuum) on 16 vCPUs (Intel Xeon), summing to 2.1 min.", "r²SCAN single point, 3 runs (8 atoms): from 22 s (1,352 k-points) to 46 s (1,430 k-points) on 4 vCPUs (Intel Xeon), summing to 1.7 min.", "Together these used 2.8 vCPU-hours.", "These runs were for 4 cuts of its faces together."]}}